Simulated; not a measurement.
{"formula": "Cu2CdGeSe4", "space_group": "Pmn2_1", "property": "point defect", "of": {"defect": "In on Cd's site"}, "method": {"name": "r²SCAN supercell at one k-point, searched from several starting structures in PBEsol, corrected for its size, and set against HSE06's band edges", "program": "VASP 6.6.1, with our DFT code for the band edges and the permittivity, and pydefect 0.10.1 for the correction"}, "notes": ["The remaining notes are on the crystal's structure and ground state.", "r²SCAN puts Cu's and Ag's filled d levels too high, so such a compound's gap is typically 0.6 to 1.1 eV too narrow, and can close."], "caution": "Some of these results are doubtful; see the notes after them.", "values": {"host_band_gap_eV": 0.94, "stable_charges": [1, 0], "transition_levels": [{"charges": "+1/0", "above_valence_band_eV": 0.93, "below_conduction_band_eV": 0.01, "kind": "shallow donor"}], "formation_energy_with_fermi_level_at_valence_band_top_eV": {"+1": -0.15, "0": 0.78}, "formation_energy_with_fermi_level_in_mid_gap_eV": 0.31, "growth_for_these_energies": {"favours_the_defect": "most", "chemical_potentials_from_elements_at_0_K_eV": {"In": -1.17, "Cd": -1.05}, "in_equilibrium_with": ["the phases into which the crystal would decompose, in its place", "solid CdSe from the Materials Project", "solid GeSe₂ from the Materials Project", "solid InGeSe₃ from OQMD"]}}, "structure": {"cell": {"a": 8.102, "b": 6.891, "c": 6.62}, "sites": [["Cu", "4b", 0.2486, 0.1723, 0], ["Cd", "2a", 0, 0.3446, 0.4961], ["Ge", "2a", 0, 0.6745, 0.995], ["Se", "2a", 0, 0.3389, 0.8984], ["Se", "2a", 0, 0.7048, 0.3575], ["Se", "4b", 0.2336, 0.8463, 0.8627]], "relaxed_in": "r²SCAN", "starting_structure": "a calculated one from the Open Quantum Materials Database"}, "ground_state": {"method": "r²SCAN", "program": "our DFT code", "energy_above_hull_meV_per_atom": 6, "magnetic_order": "none"}, "notes_on_the_results": {"notes": ["Charges from +1 to −1 were calculated, in a supercell of 48 atoms whose images lie 9.6 Å apart. There, at one mean-value k-point, away from Γ, VASP relaxed eleven defect structures with PBEsol, and then, with r²SCAN, the best at each charge that the defect held. A relaxation stops, often at its first step in the second functional, once it is predicted to gain under 4 meV more in the first or 8 meV in the second, and that gain is counted. One that runs out of steps may have up to 50 meV left. The size correction (after Kumagai and Oba) uses a static permittivity of 12.0 to 12.6 by axis, from our DFT code's perturbation theory with r²SCAN. That functional gives this crystal a direct gap of only 0.21 eV, so the permittivity is a rough one, from a coarse k-mesh that avoids the points of high symmetry.", "Aligned by the mean electrostatic potential, HSE06's valence-band top lies 0.55 eV below r²SCAN's, and its conduction-band bottom 0.17 eV above r²SCAN's, whose gap is 0.21 eV with the supercell's settings. Unless it is said below, a deep level stays put while those edges move, so its depth changes by that edge's shift.", "The level (+1/0) is shallow: no deeper state of its electron was found by a search that began in PBEsol, and a hydrogen-like model with a calculated band mass of 0.09 free-electron masses binds it by under 0.01 eV.", "At a charge of +1, it has 4 Se at 2.61 to 2.64 Å, where Cd had 4 Se at 2.65 to 2.68 Å.", "These energies put the crystal 6 meV per atom above its competing phases of other formulas, which is within the functional's error, so it is taken as level with them, which narrows the chemical potentials' range or fixes them.", "At a charge of −1 the extra electrons spread widely from each of the search's usual starting structures that settled in PBEsol, whose conduction band lies too low. So four distorted starting structures were relaxed again at a k-point where that band lies 0.34 eV higher. The lowest structure that kept those electrons localised was relaxed in r²SCAN at the usual k-point, and kept them there too.", "With the Fermi level at the valence-band top, the formation energy is 2.56 eV at a charge of −1. By these runs that charge is never stable, and in a larger cell the defect may not keep it.", "With the Fermi level less than 0.15 eV above the valence-band top its energy is below zero, so it would form until it had pushed the Fermi level back.", "With so narrow a gap in r²SCAN the bands are far from parabolic, so the band mass is rough, and so is a shallow level's depth. Only the nearest neighbours are listed, so longer bonds may be left out.", "Another form of this crystal is 3 meV per atom lower, so this one may be unstable to a distortion that this supercell can't hold."], "on_the_method": {"known_error": "Twenty donors' levels were 0.15 eV from measured ones on average, but the seven deeper than 0.1 eV were 0.4 off and the worst 1.4; formation energies were 0.5 eV off for Schottky and Frenkel pairs, nearly all in halides, and a like calculation of neutral oxygen vacancies was 0.8 eV off."}}, "run_times": {"this_property": ["Our DFT code, r²SCAN single point (16 atoms, 36 k-points): 26 s on 4 vCPUs (AMD EPYC).", "Our DFT code, HSE06 single point, 2 runs (16 atoms, 54 k-points): 4.3 to 4.7 min each on 16 vCPUs (AMD EPYC).", "Our DFT code, HSE06 single point with band energies (16 atoms, 54 k-points, bands at 4 k-points): 7.3 min on 16 vCPUs (AMD EPYC).", "Our DFT code, r²SCAN single point with band energies (16 atoms, 54 k-points, bands at 4 k-points): 33 s on 4 vCPUs (AMD EPYC).", "Our DFT code, r²SCAN DFPT permittivity and Born charges with their ground state (16 atoms, 36 k-points): 11 min on 16 vCPUs (AMD EPYC).", "Our DFT code, r²SCAN DFPT Γ-point phonons with their ground state (16 atoms, 36 k-points): 98 min on 16 vCPUs (AMD EPYC).", "pydefect, finite-size charge corrections, 11 runs: 2 to 3 s each on 4 vCPUs (AMD EPYC), summing to 25 s.", "Its runs, timed or not, include those on the perfect crystal, and any on an element, but not those behind its hull of competing phases."]}}